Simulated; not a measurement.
{"title": "Diffusion of Zr through RuTi, by Ru vacancies", "series": ["Guests in RuTi, on the Ru site", "Zr in intermetallic compounds, on a host atom's site"], "method": "Plane-wave PAW DFT in our DFT code, in a neutral periodic cell of the ideal crystal, of fixed size, at 0 K, with no zero-point energy or spin–orbit coupling. The learned potentials PET-MAD-S 1.6 and PET-OMat-S 1.0 proposed starting structures, and give none of the values. r²SCAN relaxed them with quicker settings: a 2×2×2 k-mesh, a smearing of 0.2 eV, coarser grids, larger cores for a host's late metals, and plane waves that fade out around 390 eV. r²SCAN's energies are single points at those structures, on a 5×5×5 mesh (interpolated from a coarser one) with that cutoff at 450 eV and a search for lower electronic and magnetic states, and are extrapolated from a smearing of 0.1 eV to none. PBEsol, RPBE and optB86b-vdW gave single points on the coarse mesh, with spin only where r²SCAN has moments and with those structures stretched to each one's own lattice, and take r²SCAN's correction for the mesh.", "search": "As the barrier was high, each potential led a search of its own. In the one that is kept, the potential found 6 forms and tried 47 paths between them. Over both, r²SCAN made 27 relaxations, screened the saddles that could matter by single points, and made 18 climbing-image elastic bands, from bent starts. No saddle's vibrations were calculated. The search allows one vacancy, within 5.6 Å of the guest, and at most one host atom on a wrong site, so it leaves out clusters of vacancies. This is diffusion through the perfect lattice, while in a real film grain boundaries are often much faster.", "definitions": "The migration barrier is the highest saddle of the lowest path found on which the guest can travel without end, over the defect's lowest form. The pair has to travel as a whole, so the vacancy must also get round the guest, or leave it and come back. A binding energy is positive where the two attract. The activation energies are the highest saddle over the lone guest on its site, with and without the cost of making the vacancy, and hold at low temperature while few guests are paired. But where a vacancy costs less than the binding energy, most guests on these sites are paired in equilibrium, so the one with equilibrium vacancies counts from the pair, and equals the migration barrier. Clusters aren't allowed for. A guest that prefers another sort of site has to pay that difference too. A removed host atom goes to a reservoir at either of two limits. Each is where the host meets that pure element (hexagonal close-packed Ru; hexagonal close-packed Ti) or, if that comes first, where the other element's vacancies cost nothing. Each method has its own limits, which are named as in r²SCAN. These are outer bounds, which ignore antisites, the host's other compounds and any that the guest would form. A relaxation volume is by how much the defect would swell a free crystal, and directions are on the conventional cell's three axes.", "known_errors": "Against measurements, the main method's activation energies with equilibrium vacancies, taken at a pure element's chemical potential or midway between the two and not at these records' narrower limits, were 51% off on average (2.25 eV, and at worst 101% too high, for Mo in MoSi₂) for 10 cases in TiC, ZrC, NbC, NiAl, MoSi₂, TiSi₂, CoSi₂ and TiN, and 9 were too high. That misses our mark for the values. The other functionals erred alike. The cell's size and the search's limits explain a part. The rest, which wasn't tested, is probably that real samples are off stoichiometry, and diffuse by clusters of defects or along boundaries. So diffusion in a real film may be many decades faster. The barrier wasn't checked apart from the other terms. In tests, a final mesh 1.6 times as dense moved 9 barriers by 0.01 eV on average (0.4% of their size, and 0.03 eV at most), and 21 vacancies' formation energies by 0.03 eV on average (1.4% of their size, and 0.13 eV at most). Cells of twice the size moved 14 barriers by 0.09 eV on average (3.0% of their size, and 0.39 eV at most), and 12 vacancies' formation energies by 0.07 eV on average (2.3% of their size, and 0.29 eV at most). VASP in our DFT code's place moved 7 barriers by 0.01 eV on average (0.3% of their size, and 0.02 eV at most), and 4 vacancies' formation energies by 0.01 eV on average (0.3% of their size, and 0.02 eV at most). The search can miss a lower path or form. Of 53 routes that a test searched again, twice as hard and with other potentials, 4 ended with a saddle or a resting form over 0.1 eV lower, and 2 with one that much higher, by up to 23% of the barrier. Binding energies are less sure in proportion. The denser mesh moved 7 of them by 0.03 eV on average (9% of their size, and 0.06 eV at most), and the larger cells moved 10 by 0.04 eV (10%, and 0.14 eV at most).", "doubts": ["Some of these results are doubtful; see the notes after them."], "host": {"name": "RuTi", "structure": "CsCl type", "space_group": "Pm-3m (221)", "r²SCAN lattice constants, Å": [3.066, 3.066, 3.066], "r²SCAN bulk modulus, GPa": 229, "supercell": "108 sites, at least 13.01 Å from their images", "formation energy, eV per atom": {"r²SCAN": -0.85, "PBEsol": -0.75, "RPBE": -0.74, "optB86b-vdW": -0.76}, "r²SCAN mean Bader charges, e": {"Ru": -1.45, "Ti": 1.45}, "r²SCAN chemical potentials, in eV from the pure elements'": {"Ru-rich": {"Ru": 0.0, "Ti": -1.7}, "Ti-rich": {"Ru": -1.7, "Ti": 0.0}}}, "values": {"migration barrier, eV": {"r²SCAN": 4.56, "PBEsol": 4.33, "RPBE": 4.18, "optB86b-vdW": 4.24}, "vacancy's formation energy, eV": {"against pure Ru": {"r²SCAN": 2.89, "PBEsol": 2.72, "RPBE": 2.51, "optB86b-vdW": 2.67}, "Ru-rich": {"r²SCAN": 2.89, "PBEsol": 2.72, "RPBE": 2.51, "optB86b-vdW": 2.67}, "Ti-rich": {"r²SCAN": 1.19, "PBEsol": 1.21, "RPBE": 1.03, "optB86b-vdW": 1.14}}, "activation energy with equilibrium vacancies, eV": {"Ru-rich": {"r²SCAN": 6.55, "PBEsol": 6.58, "RPBE": 6.04, "optB86b-vdW": 6.45}, "Ti-rich": {"PBEsol": 5.07, "RPBE": 4.56, "optB86b-vdW": 4.93}}, "binding energy of the lowest pair, eV": {"r²SCAN": 0.9, "PBEsol": 0.47, "RPBE": 0.65, "optB86b-vdW": 0.46}, "activation energy at a fixed concentration of vacancies, eV": {"PBEsol": 3.86, "RPBE": 3.53, "optB86b-vdW": 3.79}, "r²SCAN binding energy of a pair 5.31 Å apart, partly with the quicker settings, eV": 0.28, "the path's highest hop that moves the guest": {"in which": "an atom of Ti moves 2.55 Å and the guest moves 2.45 Å", "its top over the lowest pair, eV": {"r²SCAN": 2.21, "PBEsol": 1.85, "RPBE": 1.86, "optB86b-vdW": 1.86}}, "directions": "That barrier is for travel in all three dimensions."}, "rates": {"about": "Each is log₁₀ of a rate in s⁻¹, as ν exp(−E/kT) with that functional's energy. ν is 4.6 THz, the frequency in a sine-shaped well of the limiting hop's r²SCAN height, length and mass. That leaves out the entropy and the number of equivalent hops, which can add two or more decades, and an error of 0.1 eV is 0.75 decades at 400 °C.", "one pair's passages over the highest saddle": {"100 °C": {"r²SCAN": -48.9, "PBEsol": -45.9, "RPBE": -43.7, "optB86b-vdW": -44.6}, "400 °C": {"r²SCAN": -21.5, "PBEsol": -19.8, "RPBE": -18.6, "optB86b-vdW": -19.1}, "800 °C": {"r²SCAN": -8.7, "PBEsol": -7.7, "RPBE": -6.9, "optB86b-vdW": -7.3}}}, "the lowest form, in r²SCAN": {"form": "The guest is on a site of Ti, 0.18 Å from its centre. Empty or shared site: Ru (2.5 Å from the guest). An atom of Ti (2.9 Å from the guest) stands on a site of Ru.", "guest's nearest atoms' distances, Å": {"Ru": [2.67, 2.67, 2.68, 2.75, 2.76, 2.76], "Ti": [2.85, 3.0, 3.0, 3.0, 3.2, 3.2, 3.2]}, "guest's Bader charge, e": 1.4, "guest's Bader volume, Å³": 13.5, "guest's moment, μB": 0.1, "relaxation volume, Å³": 6.1, "atoms around the guest (x y z from it, Å)": "Ru 1.47 1.68 -1.47; Ru -1.68 -1.47 -1.47; Ru 1.47 -1.47 1.68; Ru -1.65 1.65 -1.46; Ru 1.46 1.65 1.65; Ru -1.65 -1.46 1.65; Ti -1.65 1.65 1.65; Ti -0.09 0.09 -3.00; Ti 3.00 0.09 0.09; Ti -0.09 -3.00 0.09; Ti -0.08 0.08 3.20; Ti -0.08 3.20 0.08; Ti -3.20 0.08 0.08"}, "the highest saddle, in r²SCAN": {"on a hop in which": "an atom of Ru moves 3.16 Å", "that atom's nearest atoms' distances, Å": {"Ti": [2.2, 2.39, 2.39], "Zr": [2.47]}, "guest's nearest atoms' distances, Å": {"Ru": [2.47, 2.73, 2.73, 2.74, 2.75, 2.75], "Ti": [2.77, 3.05, 3.1, 3.12, 3.12, 3.18, 3.18]}, "guest's Bader charge, e": 1.33, "guest's Bader volume, Å³": 13.4, "guest's moment, μB": 0.12, "relaxation volume, Å³": 11.9, "atoms around the guest (x y z from it, Å)": "Ru 1.75 0.01 -1.74; Ru -1.67 -1.54 -1.51; Ru 1.51 -1.54 1.67; Ru -1.60 -1.54 1.60; Ru -1.67 1.58 -1.50; Ru 1.50 1.58 1.67; Ti -1.60 1.60 1.60; Ti -0.05 -3.05 0.05; Ti -0.02 3.10 0.02; Ti 3.11 0.03 0.21; Ti -0.21 0.03 -3.11; Ti -0.04 0.00 3.18; Ti -3.18 0.01 0.04"}, "path": {"about": "Energies here are r²SCAN's with the quicker settings, over form A, which is the lowest with the final ones. These hops can be repeated without end, and each round advances the guest by 2.17 Å along [1 1 0] on average.", "forms": {"A": {"energy, eV": 0.0, "form": "The guest is on a site of Ti, 0.18 Å from its centre. Empty or shared site: Ru (2.5 Å from the guest). An atom of Ti (2.9 Å from the guest) stands on a site of Ru."}, "B": {"energy, eV": -0.01, "form": "The guest is on a site of Ti, 0.17 Å from its centre. Empty or shared site: Ru (2.5 Å from the guest). An atom of Ti (2.7 Å from the guest) stands on a site of Ru."}, "C": {"energy, eV": 0.63, "form": "The guest is on a site of Ru, 0.05 Å from its centre. Empty site: Ru (4.3 Å from the guest)."}}, "hops": [{"from": "B", "to": "A", "in which": "an atom of Ru moves 3.16 Å", "top, eV": 4.47}, {"from": "A", "to": "B", "in which": "an atom of Ru moves 3.16 Å", "top, eV": 4.47}, {"from": "B", "to": "C", "in which": "an atom of Ti moves 2.55 Å and the guest moves 2.45 Å", "top, eV": 1.88}, {"from": "C", "to": "B", "in which": "an atom of Ti moves 2.55 Å and the guest moves 2.45 Å", "top, eV": 1.88}, {"from": "B", "to": "B", "in which": "an atom of Ti moves 2.61 Å and an atom of Ti moves 2.61 Å", "top, eV": 2.14}]}, "notes_on_the_results": {"doubts": ["The final run for the lowest pair fell 0.35 eV into another electronic or magnetic state, and the atoms weren't relaxed again.", "The final run for the highest saddle fell 0.30 eV into another electronic or magnetic state, and the atoms weren't relaxed again.", "In r²SCAN the guest and a vacancy on the Ru sites still attract by 0.28 eV when 5.31 Å apart. If that comes from the cell's size, that site's solution, binding and activation energies are off by up to as much.", "A host atom's hop limits the path, and atoms can take wrong sites well under its top. Cycles with two host atoms on wrong sites weren't tried, so the barrier is an upper bound.", "The host's atoms are arranged otherwise in the lowest pair than round the lone vacancy. The other methods take r²SCAN's choice for each, which may itself make their binding energies differ."]}, "run_times": ["r²SCAN relaxation of the perfect supercell, in our DFT code (108 atoms): 68 s on 16 vCPUs (AMD EPYC).", "r²SCAN single points at the full cutoff, on the fine mesh with a search for lower electronic states, and on the coarse mesh, in our DFT code, 2 runs (107 to 108 atoms): 961 to 1,206 s each on 16 vCPUs (AMD EPYC).", "single points in PBEsol, RPBE, optB86b-vdW, in our DFT code, 2 runs (107 to 108 atoms): 183 to 217 s each on 8 vCPUs (AMD EPYC).", "relaxations of a reference crystal or molecule in each functional, in our DFT code, 8 runs (2 atoms): 6 to 15 s each on 8 vCPUs (AMD EPYC).", "a search for forms and paths with the learned potential PET-OMat-S 1.0, which only proposes structures (107 atoms): 294 s on 8 vCPUs (Intel Xeon).", "a stretch of the search for the lowest path, which is many r²SCAN relaxations and elastic bands, in our DFT code, 2 runs (107 atoms): 108 to 526 s each on one H100.", "a search for forms and paths with the learned potential PET-MAD-S 1.6, which only proposes structures (107 atoms): 803 s on 8 vCPUs (Intel Xeon).", "r²SCAN single points at the full cutoff, on the fine mesh with a search for lower electronic states, and on the coarse mesh, in our DFT code, 6 runs (107 to 108 atoms): 45 to 81 s each on one H100.", "single points in PBEsol, RPBE, optB86b-vdW, in our DFT code, 2 runs (107 to 108 atoms): 33 to 127 s each on one H100.", "a search for single sites' forms with the learned potential PET-OMat-S 1.0, which only proposes structures, 2 runs (107 to 108 atoms): 39 to 382 s each on 4 vCPUs (AMD EPYC).", "r²SCAN relaxations of one site, in our DFT code, 2 runs (107 to 108 atoms): 60 to 117 s each on 8 vCPUs (AMD EPYC, AMD EPYC 9755)."]}